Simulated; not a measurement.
{"formula": "Rb8Au2HgO", "space_group": "P-1", "property": "Mössbauer parameters", "of": {"nucleus": "197Au"}, "method": {"name": "r²SCAN", "program": "dft", "known_error": "Those of linear gold(I) were 11 to 38% too small, and those of square-planar gold(III) up to 1.9 mm/s off, most of all where the measured one is near zero."}, "notes": ["Spin–orbit coupling is left out, which can move the gradients at and beside Au and Hg. In our tests it moved some heavy elements' by next to nothing, and Bi's in Bi₂Se₃ by over half.", "The line was fitted to shifts from −1.47 to +2.45 mm/s, so one outside that range may be further off."], "values": {"sites": {"Au": {"isomer_shift_mm_per_s": null, "quadrupole_splitting_mm_per_s": -1.46, "Vzz_1e21_V_per_m2": -13.6, "asymmetry": 0.24, "Vzz_axis": "towards a neighbouring Au"}}}, "structure": {"cell": {"a": 7.741, "b": 8.25, "c": 8.995, "alpha": 90.49, "beta": 100.82, "gamma": 94.82}, "sites": [["Rb", "2i", 0.1722, 0.7393, 0.4244], ["Rb", "2i", 0.2119, 0.2074, 0.3437], ["Rb", "2i", 0.2847, 0.6096, 0.9767], ["Rb", "2i", 0.2698, 0.0884, 0.7376], ["Au", "2i", 0.4527, 0.4717, 0.644], ["Hg", "1a", 0, 0, 0], ["O", "1b", 0, 0, 0.5]], "relaxed_in": "r²SCAN", "starting_structure": "a calculated one from the Alexandria database"}, "ground_state": {"method": "r²SCAN", "program": "dft", "energy_above_hull_meV_per_atom": 58, "magnetic_order": "none"}, "notes_on_the_results": {"notes": ["The parameters are for atoms at rest. Velocities are for the γ ray of 77.3 keV. The splitting has the sign of eQVzz, for the ground level's tabulated quadrupole moment Q of +547 mb (Stone, IAEA, INDC(NDS)-0833, 2021).", "At Au the isomer shift comes out as +6.85 mm/s.", "By Löwdin's projections in the DFT code, Au's d orbitals hold 9.93 electrons, and dxy + dx²−y² − (dxz + dyz)/2 − dz² is +0.02, with z along the axis of Vzz. These counts move charge from anions to cations, so they compare only between sites with like neighbours, and to about 0.03 electron. A positive imbalance makes Vzz more positive, but uneven p orbitals, which aren't counted, often outweigh it.", "The isomer shift is against a source in Pt, from the density at the nucleus by a straight line that is fitted to the measured shifts of 12 sites. It misses those by nearly a fifth of their range, so the shift isn't given as a value."]}, "run_times": {"this_property": ["r²SCAN single point with electric field gradients (12 atoms, 360 k-points): 67 s on 16 vCPUs (Intel Xeon).", "r²SCAN single point with electric field gradients on a coarser k-mesh as a check (12 atoms, 160 k-points): 2.9 min on 4 vCPUs (Intel Xeon).", "r²SCAN single point (12 atoms, 160 k-points): 16 s on 16 vCPUs (AMD EPYC).", "Together these used 34 vCPU-minutes."]}}